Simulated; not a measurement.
{"formula": "Ti6InSn", "space_group": "Amm2", "property": "surface energy and work function", "of": {"face": "(0 1 1)", "terminations": ["TiSn, with Ti at 0.89 Å beneath it as cut", "Ti, with In at 0.09 Å beneath it as cut"]}, "method": {"name": "r²SCAN on a slab", "program": "dft", "known_error": "In our r²SCAN tests on four faces of Fe and Ni, work functions were 0.25 to 1.0 eV too low, and Fe's mean surface energy matched measurement; other magnets' are untested."}, "notes": ["The slab was started in the crystal's magnetic order, and no other was tried at the face.", "The surface stress is rough: in our test on one face of a metal, it went from 0.8 to 1.9 N/m with the mesh and the thickness.", "The moments are sizes, for each element's outermost atoms, however deep those lie. Each is within a sphere whose radius is about 0.4 of its atom's shortest bond, so a change in that bond at the face changes the value by that alone.", "The slab's two sides differ, so its energy and stress are their means, and any pair of numbers is in the order of the terminations.", "The slab is bare and stoichiometric. A learned potential (PET-OMat) chose its cut and starting positions, from which r²SCAN relaxed it, with its middle held. A reconstruction may have been missed, and no other thickness was tried.", "The values leave out spin–orbit coupling."], "caution": "The crystal's structure or ground state is in some doubt; see the notes after the results.", "structure": {"cell": {"a": 4.752, "b": 6.121, "c": 9.967}, "sites": [["Ti", "2a", 0, 0, 0], ["Ti", "2b", 0.5, 0, 0.2843], ["Ti", "4d", 0, 0.2406, 0.7331], ["Ti", "4e", 0.5, 0.2417, 0.5541], ["In", "2a", 0, 0, 0.4751], ["Sn", "2b", 0.5, 0, 0.8107]], "relaxed_in": "r²SCAN", "starting_structure": "a calculated one from the Open Quantum Materials Database", "slab": {"atoms": 48, "thickness_A": 15.6, "surface_cell": {"a": 4.75, "b": 11.7, "gamma": 90.0}}}, "values": {"mean_surface_energy_J_per_m2": 1.55, "work_function_eV": [4.09, 4.16], "mean_tensile_surface_stress_averaged_over_directions_N_per_m": 1.5, "outer_atoms_move_out_from_slab_middle_A": [{"Ti": -0.04, "Sn": 0.03}, {"Ti": -0.04}], "moment_within_spheres_of_topmost_atoms_μB": [{"Ti": 1.0}, {"Ti": 1.0}], "their_moment_within_spheres_in_the_crystal_μB": [{"Ti": 0.12}, {"Ti": 0.06}]}, "ground_state": {"method": "r²SCAN", "program": "dft", "energy_above_hull_meV_per_atom": 7, "magnetic_order": "antiferromagnetic"}, "notes_on_the_results": {"notes": ["The cut breaks 14.4 Ti–In (2.91 to 3.07 Å), 14.4 Ti–Sn (2.90 to 3.07 Å) and 14.4 Ti–Ti (2.95 to 3.07 Å) bonds per nm², for the two new faces together.", "The remaining notes are on the crystal's structure and ground state.", "The crystal's relaxation began in space group P-6m2 with 8 atoms in the primitive cell, and didn't keep that symmetry.", "Only some starts reach its moments, and DFT often gives such a metal moments that the real one lacks, so this one's may not be real."]}, "run_times": {"this_property": ["The learned potential PET-OMat, first guess at the structure, which DFT may not use (16 atoms): 12 s on 4 vCPUs (AMD EPYC).", "The learned potential PET-OMat, screening and relaxations of candidate slabs, 3 runs (at most 96 atoms): from 46 s (1 face) to 3.1 min (12 faces) on 16 vCPUs (AMD EPYC), summing to 5.9 min.", "r²SCAN relaxation in a fixed cell, 3 runs (spin-polarised, cell with vacuum): from 4.8 min (32 atoms, 48 k-points, 5 steps) to 12 min (48 atoms, 32 k-points, 8 steps) on 16 vCPUs (Intel Xeon), summing to 25 min.", "r²SCAN single point, 6 runs (spin-polarised): from 91 s (16 atoms, 756 k-points) to 9.6 min (48 atoms, 60 k-points, cell with vacuum) on 16 vCPUs (Intel Xeon), summing to 30 min.", "Together these used 16 vCPU-hours.", "These runs were for 3 cuts of its faces together."]}}